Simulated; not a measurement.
{"material": "amorphous Sb₆₀As₅Se₃₅", "nominal_atomic_percent": {"As": 5.0, "Sb": 60.0, "Se": 35.0}, "how_its_cells_were_made": "A learned potential (a NEP) cooled 6 melts of about 99 atoms (starting temperature 1200 K) at 0.7 to 2.1 K/ps, under 0.3 GPa, and another, PET-MAD, annealed them. VASP, in r²SCAN+rVV10 without spin, then relaxed each glass's atoms and volume at 0 K. The melts were cooled under a load, which was chosen to bring six trial glasses near their measured densities. So fast a quench leaves more disorder than a real glass has, and the composition may really crystallise or unmix.", "remarks": ["Some of these results are doubtful; see the notes after them."], "cell": "Number 3 of 5. One cell's values scatter about the glass's.", "atoms_in_the_cell": {"As": 5, "Sb": 59, "Se": 35}, "structure": {"method": "A learned potential's quench, last relaxed in r²SCAN+rVV10 by our DFT code.", "cubic_cell_side_angstrom": 14.471, "positions_angstrom": {"As": [[7.99, 12.97, 8.0], [11.32, 1.24, 2.22], [14.09, 7.0, 1.11], [5.53, 3.38, 1.08], [13.05, 12.95, 8.54]], "Sb": [[11.1, 13.97, 10.12], [7.19, 13.81, 12.68], [12.08, 6.46, 11.18], [3.9, 6.75, 6.19], [4.78, 3.38, 3.63], [3.51, 9.61, 13.31], [13.18, 9.73, 13.61], [0.37, 8.25, 6.54], [3.78, 12.75, 9.56], [6.18, 6.99, 7.98], [6.97, 10.85, 0.59], [9.97, 12.68, 2.22], [9.07, 2.57, 2.03], [8.11, 9.99, 10.8], [4.17, 8.98, 10.54], [4.55, 2.32, 7.22], [0.72, 0.32, 1.7], [12.11, 7.68, 2.78], [1.22, 6.61, 12.16], [6.6, 12.38, 10.22], [8.96, 9.89, 2.44], [8.96, 11.5, 13.09], [12.99, 1.35, 11.25], [2.32, 2.35, 10.81], [11.53, 6.46, 6.86], [1.86, 13.09, 12.49], [8.98, 6.66, 13.78], [13.47, 13.85, 3.92], [10.04, 11.33, 8.46], [9.34, 4.22, 9.72], [1.43, 7.19, 3.14], [6.29, 14.06, 4.33], [6.37, 9.77, 7.05], [10.4, 0.63, 5.88], [4.52, 4.37, 11.1], [12.51, 3.41, 3.67], [2.95, 6.45, 9.87], [3.29, 0.03, 3.12], [7.59, 5.31, 6.06], [4.92, 0.79, 0.73], [13.78, 4.22, 1.09], [12.78, 1.29, 14.4], [6.49, 7.84, 11.74], [10.2, 5.42, 2.88], [12.73, 12.64, 14.18], [3.13, 3.91, 14.34], [13.62, 2.63, 7.3], [6.85, 2.26, 5.36], [11.72, 12.57, 6.33], [9.91, 3.02, 13.7], [13.73, 9.8, 9.57], [3.53, 10.32, 4.21], [0.93, 12.16, 0.66], [2.3, 14.46, 6.26], [0.39, 0.41, 8.68], [9.15, 0.85, 8.45], [2.62, 4.21, 5.99], [8.85, 12.84, 4.93], [9.41, 7.22, 5.0]], "Se": [[5.88, 3.81, 8.92], [10.67, 8.86, 0.74], [4.21, 12.84, 6.92], [7.18, 0.05, 1.91], [11.85, 3.83, 10.18], [3.92, 12.11, 2.3], [0.89, 12.53, 5.19], [3.4, 8.63, 2.22], [13.71, 13.25, 11.76], [0.1, 2.14, 4.9], [8.06, 6.32, 1.73], [11.28, 5.55, 14.05], [8.93, 9.48, 6.94], [12.39, 11.71, 2.65], [1.68, 3.72, 2.06], [0.46, 4.17, 12.21], [5.3, 5.96, 4.05], [14.04, 7.16, 9.49], [3.13, 6.47, 14.08], [2.1, 1.15, 13.18], [9.81, 6.83, 9.86], [0.42, 9.38, 4.15], [4.49, 0.65, 10.24], [9.35, 0.73, 12.36], [1.42, 10.11, 8.04], [0.72, 10.13, 11.88], [4.52, 11.96, 12.92], [12.36, 9.1, 6.84], [13.31, 5.87, 4.94], [7.93, 4.39, 12.75], [6.15, 9.74, 4.47], [5.92, 8.55, 14.28], [1.13, 4.21, 8.12], [9.71, 4.01, 7.11], [11.53, 9.19, 11.72]]}}, "density": {"method": "The volume that VASP's r²SCAN+rVV10 gave after the learned potential's quench.", "known_error": "It was about 4% under the measured density in 32 chalcogenide glasses and films.", "g_per_cm3": 5.66}, "thermal_conductivity": {"method": "Calculated by the harmonic theory of Allen and Feldman, in r²SCAN+rVV10 without spin, by our plane-wave PAW DFT code. That relaxed the cell's atoms again at its volume, to 0.003 eV/Å, and found its force constants by perturbation theory, at 300 eV and Γ. They were interpolated to 4×4×4 wavevectors. The long-ranged forces of the Born charges are left out in this cell, and the levels there are smeared by 0.05 eV. A mode's diffusivity sums its couplings to the others by the heat flux, and we gave that sum's delta function a Gaussian's standard deviation of 0.32 meV, which is four spacings of the lower half of the modes. The modes have Bose–Einstein statistics, and the structure is frozen at every temperature. Anharmonicity, the long free paths of sound waves, any electrons' heat and a film's interfaces are left out.", "known_error": "It usually reads low, and it failed its check on changes. For about 35 chalcogenide glasses and films at room temperature, it gave a median of about 0.75 of the measured value, and 0.6 to 1.15 for eight in ten. Most bulk selenides read about 0.7, as did Ge₂Sb₂Te₅, the best-measured film, while one laboratory's films and two Te-rich glasses mostly read high. It followed the changes among bulk Ge–Ga–Se glasses, but among like tellurides it did worse than assuming none. Other temperatures are unchecked, and many such glasses soften or crystallise below 600 K.", "at_300_k_w_per_m_k": 0.179, "along_x_y_and_z_at_300_k_w_per_m_k": [0.172, 0.17, 0.194], "by_temperature_w_per_m_k": {"100 K": 0.165, "150 K": 0.173, "200 K": 0.176, "250 K": 0.178, "300 K": 0.179, "400 K": 0.179, "500 K": 0.18, "600 K": 0.18}, "notes_on_the_results": {"cautions": ["Its response to a field was very uneven, or off by over 10% by the program's estimate, so it was run again without the field."]}}, "notes_on_the_results": {"remarks": ["1 of the 6 melts showed Bragg peaks at first, and ended amorphous only when cooled again, faster.", "1 of the 6 melts ended with crystallites or stacked layers, and is left out."]}, "run_times": ["r²SCAN+rVV10 relaxation, perturbation theory with a field and Allen–Feldman sums in our DFT code (99 atoms): 1,111 s on 16 vCPUs (AMD EPYC).", "r²SCAN+rVV10 relaxation, perturbation theory and Allen–Feldman sums in our DFT code (99 atoms): 871 s on 16 vCPUs (AMD EPYC)."]}